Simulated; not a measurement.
{"series": "Crystals in Pnma with 4 Ca, 4 In and 4 X in the primitive cell: Hall coefficients", "what_changes": "the element X, and at times its site or the structure's type", "about": "These values are gathered from the members' own records, and the series may have further members that aren't given here. A pair of members is compared in the methods that have both. The methods disagree on it if two put it in opposite orders, each by more than any stated margin, and it's otherwise too close to tell if one is within that margin. Signs are counted likewise. A percentage is null where the mean size is within the margin. Agreement between methods doesn't show that they're right.", "quantities": [{"quantity": "the mean weak-field Hall coefficient at 295 K, for equal mean free paths, in 1e-10 m³/C", "methods_and_checks": ["Plane-wave PAW DFT, on perfect crystals at zero pressure, some of which may really be disordered, or stable only at another pressure or temperature. The main method is r²SCAN. Every method takes the main one's 0 K lattice. The transport is semiclassical, and the scattering isn't calculated: all states are assumed to have equal paths. The mean is a third of the Hall tensor's trace, and is negative for electrons. Our Hall coefficients missed their lab check, which was fixed beforehand for equal paths. In 15 nonmagnetic compounds at room temperature, two of them silicides and none an aluminide, the main method's differed from the measured ones by a median 59%, with one sign wrong, and 5 of 14 elements' signs were wrong too. For equal times the compounds' differed by 57%, with no sign wrong. With the phonons' own scattering they differed by 39%, with no sign wrong, in the 14 that gave a value. Most of the measurements are of films or were read off figures, and three doubtful ones were left out. Other studies of three of our worst misses, which we looked for only afterwards, differ from those used by up to tenfold and lie nearer to ours, so these figures may overstate our errors up to twofold."], "members": [{"member": "CaRhIn (Pnma)", "note": "In HSE06 the program warned of a possible lower state, with a gap or unpaired spins, though true metals can get that warning too. None was searched for. For a field along at least one axis, the Hall coefficient's sign depends on the scattering.", "r²SCAN": -3.14, "PBEsol": -3.15, "LAK": -2.95, "HSE06": -2.92, "r²SCAN with spin–orbit coupling": -3.03}, {"member": "CaPdIn (Pnma)", "note": "In HSE06 the program warned of a possible lower state, with a gap or unpaired spins, though true metals can get that warning too. None was searched for. For a field along at least one axis, the Hall coefficient's sign depends on the scattering. In r²SCAN its ρλ differs 2.1-fold between directions, so a polycrystal's Hall coefficient can lie far from this mean.", "r²SCAN": 1.98, "PBEsol": 1.85, "LAK": 2.0, "HSE06": 2.29, "r²SCAN with spin–orbit coupling": 2.03}, {"member": "CaPtIn (Pnma)", "note": "In HSE06 the program warned of a possible lower state, with a gap or unpaired spins, though true metals can get that warning too. None was searched for. In r²SCAN its ρλ differs 2-fold between directions, so a polycrystal's Hall coefficient can lie far from this mean.", "r²SCAN": 0.927, "PBEsol": 0.908, "LAK": 0.802, "HSE06": 1.21, "r²SCAN with spin–orbit coupling": 1.33}, {"member": "CaAuIn (Pnma)", "r²SCAN": -2.71, "PBEsol": -1.98, "LAK": -2.77, "HSE06": -2.66, "r²SCAN with spin–orbit coupling": -4.21}], "agreement": {"margin": 0.05, "all methods": {"on_each_member's_sign": {"agree": 4, "disagree": 0}, "on_each_pair's_order": {"agree": 5, "disagree": 1}}, "PBEsol against r²SCAN": {"on_each_member's_sign": {"agree": 4, "disagree": 0}, "on_each_pair's_order": {"agree": 6, "disagree": 0}, "mean_difference": 0.143, "mean_absolute_difference_as_percent_of_the_mean_size": 10.2, "mean_absolute_difference_in_changes_between_members_as_percent_of_their_mean_size": 13.6}, "LAK against r²SCAN": {"on_each_member's_sign": {"agree": 4, "disagree": 0}, "on_each_pair's_order": {"agree": 6, "disagree": 0}, "mean_difference": 0.00625, "mean_absolute_difference_as_percent_of_the_mean_size": 4.5, "mean_absolute_difference_in_changes_between_members_as_percent_of_their_mean_size": 5.4}, "HSE06 against r²SCAN": {"on_each_member's_sign": {"agree": 4, "disagree": 0}, "on_each_pair's_order": {"agree": 6, "disagree": 0}, "mean_difference": 0.216, "mean_absolute_difference_as_percent_of_the_mean_size": 9.9, "mean_absolute_difference_in_changes_between_members_as_percent_of_their_mean_size": 4.4}, "r²SCAN with spin–orbit coupling against r²SCAN": {"on_each_member's_sign": {"agree": 4, "disagree": 0}, "on_each_pair's_order": {"agree": 5, "disagree": 1}, "mean_difference": -0.234, "mean_absolute_difference_as_percent_of_the_mean_size": 23.6, "mean_absolute_difference_in_changes_between_members_as_percent_of_their_mean_size": 30.4}}}, {"quantity": "the mean weak-field Hall coefficient at 295 K, for equal relaxation times, in 1e-10 m³/C", "methods_and_checks": ["Plane-wave PAW DFT, on perfect crystals at zero pressure, some of which may really be disordered, or stable only at another pressure or temperature. The main method is r²SCAN. Every method takes the main one's 0 K lattice. The transport is semiclassical, and the scattering isn't calculated: all states are assumed to have equal times. The mean is a third of the Hall tensor's trace, and is negative for electrons. Our Hall coefficients missed their lab check, which was fixed beforehand for equal paths. In 15 nonmagnetic compounds at room temperature, two of them silicides and none an aluminide, the main method's differed from the measured ones by a median 59%, with one sign wrong, and 5 of 14 elements' signs were wrong too. For equal times the compounds' differed by 57%, with no sign wrong. With the phonons' own scattering they differed by 39%, with no sign wrong, in the 14 that gave a value. Most of the measurements are of films or were read off figures, and three doubtful ones were left out. Other studies of three of our worst misses, which we looked for only afterwards, differ from those used by up to tenfold and lie nearer to ours, so these figures may overstate our errors up to twofold."], "members": [{"member": "CaRhIn (Pnma)", "note": "In HSE06 the program warned of a possible lower state, with a gap or unpaired spins, though true metals can get that warning too. None was searched for. For a field along at least one axis, the Hall coefficient's sign depends on the scattering.", "r²SCAN": -1.14, "PBEsol": -1.03, "LAK": -1.28, "HSE06": -1.36, "r²SCAN with spin–orbit coupling": -1.01}, {"member": "CaPdIn (Pnma)", "note": "In HSE06 the program warned of a possible lower state, with a gap or unpaired spins, though true metals can get that warning too. None was searched for. For a field along at least one axis, the Hall coefficient's sign depends on the scattering. In r²SCAN its ρλ differs 2.1-fold between directions, so a polycrystal's Hall coefficient can lie far from this mean.", "r²SCAN": 2.52, "PBEsol": 2.23, "LAK": 2.83, "HSE06": 2.69, "r²SCAN with spin–orbit coupling": 2.6}, {"member": "CaPtIn (Pnma)", "note": "In HSE06 the program warned of a possible lower state, with a gap or unpaired spins, though true metals can get that warning too. None was searched for. In r²SCAN its ρλ differs 2-fold between directions, so a polycrystal's Hall coefficient can lie far from this mean.", "r²SCAN": 2.42, "PBEsol": 2.53, "LAK": 2.55, "HSE06": 2.53, "r²SCAN with spin–orbit coupling": 3.01}, {"member": "CaAuIn (Pnma)", "r²SCAN": -1.59, "PBEsol": -1.87, "LAK": -1.64, "HSE06": -1.73, "r²SCAN with spin–orbit coupling": -3.74}], "agreement": {"margin": 0.05, "all methods": {"on_each_member's_sign": {"agree": 4, "disagree": 0}, "on_each_pair's_order": {"agree": 5, "disagree": 1}}, "PBEsol against r²SCAN": {"on_each_member's_sign": {"agree": 4, "disagree": 0}, "on_each_pair's_order": {"agree": 5, "disagree": 1}, "mean_difference": -0.0875, "mean_absolute_difference_as_percent_of_the_mean_size": 10.3, "mean_absolute_difference_in_changes_between_members_as_percent_of_their_mean_size": 10.0}, "LAK against r²SCAN": {"on_each_member's_sign": {"agree": 4, "disagree": 0}, "on_each_pair's_order": {"agree": 6, "disagree": 0}, "mean_difference": 0.0625, "mean_absolute_difference_as_percent_of_the_mean_size": 8.2, "mean_absolute_difference_in_changes_between_members_as_percent_of_their_mean_size": 9.6}, "HSE06 against r²SCAN": {"on_each_member's_sign": {"agree": 4, "disagree": 0}, "on_each_pair's_order": {"agree": 6, "disagree": 0}, "mean_difference": -0.02, "mean_absolute_difference_as_percent_of_the_mean_size": 8.3, "mean_absolute_difference_in_changes_between_members_as_percent_of_their_mean_size": 8.9}, "r²SCAN with spin–orbit coupling against r²SCAN": {"on_each_member's_sign": {"agree": 4, "disagree": 0}, "on_each_pair's_order": {"agree": 5, "disagree": 1}, "mean_difference": -0.338, "mean_absolute_difference_as_percent_of_the_mean_size": 38.5, "mean_absolute_difference_in_changes_between_members_as_percent_of_their_mean_size": 52.0}}}, {"quantity": "the transverse magnetoresistance at 295 K, in 10 T and for a path of 10 nm, in %", "methods_and_checks": ["Plane-wave PAW DFT, on perfect crystals at zero pressure, some of which may really be disordered, or stable only at another pressure or temperature. The main method is r²SCAN. Every method takes the main one's 0 K lattice. The transport is semiclassical, and the scattering isn't calculated: all states are assumed to have equal paths. It's a mean over three axes at right angles, and has no lab check."], "members": [{"member": "CaRhIn (Pnma)", "note": "In HSE06 the program warned of a possible lower state, with a gap or unpaired spins, though true metals can get that warning too. None was searched for.", "r²SCAN": 3.1, "PBEsol": 3.1, "LAK": 3.1, "HSE06": 3.2, "r²SCAN with spin–orbit coupling": 4.1}, {"member": "CaPdIn (Pnma)", "note": "In HSE06 the program warned of a possible lower state, with a gap or unpaired spins, though true metals can get that warning too. None was searched for.", "r²SCAN": 3.3, "PBEsol": 3.5, "LAK": 3.3, "HSE06": 3.3, "r²SCAN with spin–orbit coupling": 4.6}, {"member": "CaPtIn (Pnma)", "note": "In HSE06 the program warned of a possible lower state, with a gap or unpaired spins, though true metals can get that warning too. None was searched for.", "r²SCAN": 3.1, "PBEsol": 3.0, "LAK": 3.1, "HSE06": 3.2, "r²SCAN with spin–orbit coupling": 2.6}, {"member": "CaAuIn (Pnma)", "r²SCAN": 2.4, "PBEsol": 2.7, "LAK": 2.3, "HSE06": 2.5, "r²SCAN with spin–orbit coupling": 2.5}], "agreement": {"margin": 0.01, "all methods": {"on_each_member's_sign": {"agree": 4, "disagree": 0}, "on_each_pair's_order": {"agree": 5, "disagree": 0, "too_close_to_tell": 1}}, "PBEsol against r²SCAN": {"on_each_member's_sign": {"agree": 4, "disagree": 0}, "on_each_pair's_order": {"agree": 5, "disagree": 0, "too_close_to_tell": 1}, "mean_difference": 0.1, "mean_absolute_difference_as_percent_of_the_mean_size": 5.0, "mean_absolute_difference_in_changes_between_members_as_percent_of_their_mean_size": 51.9}, "LAK against r²SCAN": {"on_each_member's_sign": {"agree": 4, "disagree": 0}, "on_each_pair's_order": {"agree": 5, "disagree": 0, "too_close_to_tell": 1}, "mean_difference": -0.025, "mean_absolute_difference_as_percent_of_the_mean_size": 0.8, "mean_absolute_difference_in_changes_between_members_as_percent_of_their_mean_size": 11.1}, "HSE06 against r²SCAN": {"on_each_member's_sign": {"agree": 4, "disagree": 0}, "on_each_pair's_order": {"agree": 5, "disagree": 0, "too_close_to_tell": 1}, "mean_difference": 0.075, "mean_absolute_difference_as_percent_of_the_mean_size": 2.5, "mean_absolute_difference_in_changes_between_members_as_percent_of_their_mean_size": 11.1}, "r²SCAN with spin–orbit coupling against r²SCAN": {"on_each_member's_sign": {"agree": 4, "disagree": 0}, "on_each_pair's_order": {"agree": 5, "disagree": 0, "too_close_to_tell": 1}, "mean_difference": 0.475, "mean_absolute_difference_as_percent_of_the_mean_size": 24.4, "mean_absolute_difference_in_changes_between_members_as_percent_of_their_mean_size": 233.3}}}]}